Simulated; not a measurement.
{"series": "Wurtzites with 6 Ti on cation sites and 2 cation vacancies, in a cell of 48 formula units, stress-free", "what_changes": "the host", "about": "These values are gathered from the members' own records, and the series may have further members that aren't given here. A pair of members is compared in the methods that have both. The methods disagree on it if two put it in opposite orders, each by more than any stated margin, and it's otherwise too close to tell if one is within that margin. Signs are counted likewise. A percentage is null where the mean size is within the margin. Agreement between methods doesn't show that they're right.", "quantities": [{"quantity": "the rock salt phase's energy over the wurtzite phase's, in meV per formula unit", "methods_and_checks": ["DFT, from structures that the learned potential PET-MAD proposed. Each semilocal functional has its own relaxations, and any other method is a single point on those of r²SCAN+rVV10. Rock salt's cations are always quasi-random. The nearest checks against measurements follow, for r²SCAN+rVV10. The dopant's share past which rock salt is lower than wurtzite, against where it first appears in films: 33% off on 4 values (mark 25%). This missed our marks. It's 49% against 35 to 40% in AlScN, 37% against 58% in ZnMgO, and 19% against 30% in AlCrN."], "members": [{"member": "GaN", "r²SCAN+rVV10": 626.8, "r²SCAN": 682.0, "PBEsol": 598.2, "LDA": 602.2, "HSE06": 696.2}, {"member": "Al0.75Sc0.25N", "r²SCAN+rVV10": 32.4, "r²SCAN": 75.0, "PBEsol": -31.5, "LDA": -54.5, "HSE06": 47.1}, {"member": "Al0.67Sc0.33N", "note": "The wurtzite phase isn't kept in PBEsol and LDA.", "r²SCAN+rVV10": -2.8, "r²SCAN": 41.3, "HSE06": 18.7}], "agreement": {"margin": 2.0, "all methods": {"on_each_member's_sign": {"agree": 1, "disagree": 2}, "on_each_pair's_order": {"agree": 3, "disagree": 0}}, "r²SCAN against r²SCAN+rVV10": {"on_each_member's_sign": {"agree": 2, "disagree": 1}, "on_each_pair's_order": {"agree": 3, "disagree": 0}, "mean_difference": 47.3, "mean_absolute_difference_as_percent_of_the_mean_size": 21.4, "mean_absolute_difference_in_changes_between_members_as_percent_of_their_mean_size": 2.0}, "HSE06 against r²SCAN+rVV10": {"on_each_member's_sign": {"agree": 2, "disagree": 1}, "on_each_pair's_order": {"agree": 3, "disagree": 0}, "mean_difference": 35.2, "mean_absolute_difference_as_percent_of_the_mean_size": 16.0, "mean_absolute_difference_in_changes_between_members_as_percent_of_their_mean_size": 8.7}, "PBEsol against r²SCAN+rVV10": {"on_each_member's_sign": {"agree": 1, "disagree": 1}, "on_each_pair's_order": {"agree": 1, "disagree": 0}, "mean_difference": -46.2, "mean_absolute_difference_as_percent_of_the_mean_size": 14.0, "mean_absolute_difference_in_changes_between_members_as_percent_of_their_mean_size": 5.9}, "LDA against r²SCAN+rVV10": {"on_each_member's_sign": {"agree": 1, "disagree": 1}, "on_each_pair's_order": {"agree": 1, "disagree": 0}, "mean_difference": -55.7, "mean_absolute_difference_as_percent_of_the_mean_size": 16.9, "mean_absolute_difference_in_changes_between_members_as_percent_of_their_mean_size": 10.5}}}, {"quantity": "the wurtzite phase's gap, in eV", "methods_and_checks": ["DFT, from structures that the learned potential PET-MAD proposed. Each semilocal functional has its own relaxations, and any other method is a single point on those of r²SCAN+rVV10. The gap counts a defect's level. The nearest checks against measurements follow. The HSE06 gap, against AlScN, AlBN, AlYN and ZnMgO films: 12% off on 13 values (mark 10%); the changes are 39% off; 7 of 8 go the right way. This missed our marks."], "members": [{"member": "GaN", "r²SCAN+rVV10": 1.91, "r²SCAN": 1.9, "PBEsol": 1.47, "LDA": 1.66, "HSE06": 2.79}, {"member": "Al0.75Sc0.25N", "r²SCAN+rVV10": 2.45, "r²SCAN": 2.44, "PBEsol": 1.98, "LDA": 1.78, "HSE06": 3.34}, {"member": "Al0.67Sc0.33N", "note": "The wurtzite phase isn't kept in PBEsol and LDA.", "r²SCAN+rVV10": 2.45, "r²SCAN": 2.48, "HSE06": 3.27}], "agreement": {"margin": 0.03, "all methods": {"on_each_member's_sign": {"agree": 3, "disagree": 0}, "on_each_pair's_order": {"agree": 2, "disagree": 1}}, "r²SCAN against r²SCAN+rVV10": {"on_each_member's_sign": {"agree": 3, "disagree": 0}, "on_each_pair's_order": {"agree": 2, "disagree": 0, "too_close_to_tell": 1}, "mean_difference": 0.00333, "mean_absolute_difference_as_percent_of_the_mean_size": 0.7, "mean_absolute_difference_in_changes_between_members_as_percent_of_their_mean_size": 7.4}, "HSE06 against r²SCAN+rVV10": {"on_each_member's_sign": {"agree": 3, "disagree": 0}, "on_each_pair's_order": {"agree": 2, "disagree": 0, "too_close_to_tell": 1}, "mean_difference": 0.863, "mean_absolute_difference_as_percent_of_the_mean_size": 38.0, "mean_absolute_difference_in_changes_between_members_as_percent_of_their_mean_size": 13.0}, "PBEsol against r²SCAN+rVV10": {"on_each_member's_sign": {"agree": 2, "disagree": 0}, "on_each_pair's_order": {"agree": 1, "disagree": 0}, "mean_difference": -0.455, "mean_absolute_difference_as_percent_of_the_mean_size": 20.9, "mean_absolute_difference_in_changes_between_members_as_percent_of_their_mean_size": 5.6}, "LDA against r²SCAN+rVV10": {"on_each_member's_sign": {"agree": 2, "disagree": 0}, "on_each_pair's_order": {"agree": 1, "disagree": 0}, "mean_difference": -0.46, "mean_absolute_difference_as_percent_of_the_mean_size": 21.1, "mean_absolute_difference_in_changes_between_members_as_percent_of_their_mean_size": 77.8}}}, {"quantity": "the barrier to uniform reversal by the layered hexagonal structure, in meV per formula unit", "methods_and_checks": ["DFT, from structures that the learned potential PET-MAD proposed. Each semilocal functional has its own relaxations, and any other method is a single point on those of r²SCAN+rVV10. A barrier is its top over the starting state, so it leaves out the larger climb from any lower structure on the way. Barriers have no measured values. The nearest checks against measurements follow, for r²SCAN+rVV10. The steepest slope of a uniform reversal's energy against its polarisation, in stress-free cells, against alloy films' coercive fields: 4.0 times as large on 9 values (mark 50%). This missed our marks. In clamped AlScN it's 6 times. Films switch by nuclei and moving walls. That slope's relative changes, against those of coercive fields: the changes are 39% off; 12 of 14 go the right way. This met our marks."], "members": [{"member": "GaN", "r²SCAN+rVV10": 334.6, "r²SCAN": 343.9, "PBEsol": 316.3, "LDA": 324.4, "HSE06": 343.5}, {"member": "Al0.75Sc0.25N", "note": "Its own record lists a doubt. In LDA, the reversed state of the route by the layered hexagonal structure had 2 of its 24 columns turn back.", "r²SCAN+rVV10": 45.2, "r²SCAN": 51.1, "PBEsol": 27.0, "HSE06": 43.3}, {"member": "Al0.67Sc0.33N", "note": "The wurtzite phase isn't kept in PBEsol and LDA.", "r²SCAN+rVV10": 17.2, "r²SCAN": 23.8, "HSE06": 16.3}], "agreement": {"margin": 2.0, "all methods": {"on_each_member's_sign": {"agree": 3, "disagree": 0}, "on_each_pair's_order": {"agree": 3, "disagree": 0}}, "r²SCAN against r²SCAN+rVV10": {"on_each_member's_sign": {"agree": 3, "disagree": 0}, "on_each_pair's_order": {"agree": 3, "disagree": 0}, "mean_difference": 7.27, "mean_absolute_difference_as_percent_of_the_mean_size": 5.5, "mean_absolute_difference_in_changes_between_members_as_percent_of_their_mean_size": 1.1}, "HSE06 against r²SCAN+rVV10": {"on_each_member's_sign": {"agree": 3, "disagree": 0}, "on_each_pair's_order": {"agree": 3, "disagree": 0}, "mean_difference": 2.03, "mean_absolute_difference_as_percent_of_the_mean_size": 2.9, "mean_absolute_difference_in_changes_between_members_as_percent_of_their_mean_size": 3.4}, "PBEsol against r²SCAN+rVV10": {"on_each_member's_sign": {"agree": 2, "disagree": 0}, "on_each_pair's_order": {"agree": 1, "disagree": 0}, "mean_difference": -18.3, "mean_absolute_difference_as_percent_of_the_mean_size": 9.6, "mean_absolute_difference_in_changes_between_members_as_percent_of_their_mean_size": 0.0}}}, {"quantity": "the barrier on the lowest free path found, in meV per formula unit", "methods_and_checks": ["DFT, from structures that the learned potential PET-MAD proposed. Each semilocal functional has its own relaxations, and any other method is a single point on those of r²SCAN+rVV10. A barrier is its top over the starting state, so it leaves out the larger climb from any lower structure on the way. On a free path the rows of atoms needn't reverse in step, so its barrier depends on the cell's size. The main method is r²SCAN+rVV10. The other methods have only the saddle that is highest in the main one. Barriers have no measured values. The nearest checks against measurements follow, for r²SCAN+rVV10. The steepest slope of a uniform reversal's energy against its polarisation, in stress-free cells, against alloy films' coercive fields: 4.0 times as large on 9 values (mark 50%). This missed our marks. In clamped AlScN it's 6 times. Films switch by nuclei and moving walls. That slope's relative changes, against those of coercive fields: the changes are 39% off; 12 of 14 go the right way. This met our marks."], "members": [{"member": "GaN", "r²SCAN+rVV10": 106.2, "r²SCAN": 102.0, "PBEsol": 100.2, "LDA": 106.6, "HSE06": 99.5}, {"member": "Al0.75Sc0.25N", "note": "Its own record lists a doubt. The structure found as the free path's top lies no higher than an end of its path in PBEsol (1.3 meV per formula unit), so it's no top there, and isn't given as a barrier. The free path's top lies at 0.57 eV a cell in PET-MAD and 1.21 in r²SCAN+rVV10, where an atom has moved 0.09 Å from the path. So the search is a poor guide here, and it wasn't tested that this saddle still joins the two states.", "r²SCAN+rVV10": 25.7, "r²SCAN": 32.8, "LDA": 1.6, "HSE06": 23.8}, {"member": "Al0.67Sc0.33N", "note": "The wurtzite phase isn't kept in PBEsol and LDA. Its own record lists a doubt. The free path's top lies at 0.07 eV a cell in PET-MAD and 0.53 in r²SCAN+rVV10, where an atom has moved 0.17 Å from the path. So the search is a poor guide here, and it wasn't tested that this saddle still joins the two states.", "r²SCAN+rVV10": 11.4, "r²SCAN": 18.6, "HSE06": 10.7}], "agreement": {"margin": 2.0, "all methods": {"on_each_member's_sign": {"agree": 2, "disagree": 0, "too_close_to_tell": 1}, "on_each_pair's_order": {"agree": 3, "disagree": 0}}, "r²SCAN against r²SCAN+rVV10": {"on_each_member's_sign": {"agree": 3, "disagree": 0}, "on_each_pair's_order": {"agree": 3, "disagree": 0}, "mean_difference": 3.37, "mean_absolute_difference_as_percent_of_the_mean_size": 12.9, "mean_absolute_difference_in_changes_between_members_as_percent_of_their_mean_size": 12.0}, "HSE06 against r²SCAN+rVV10": {"on_each_member's_sign": {"agree": 3, "disagree": 0}, "on_each_pair's_order": {"agree": 3, "disagree": 0}, "mean_difference": -3.1, "mean_absolute_difference_as_percent_of_the_mean_size": 6.5, "mean_absolute_difference_in_changes_between_members_as_percent_of_their_mean_size": 6.3}, "LDA against r²SCAN+rVV10": {"on_each_member's_sign": {"agree": 1, "disagree": 0, "too_close_to_tell": 1}, "on_each_pair's_order": {"agree": 1, "disagree": 0}, "mean_difference": -11.9, "mean_absolute_difference_as_percent_of_the_mean_size": 18.6, "mean_absolute_difference_in_changes_between_members_as_percent_of_their_mean_size": 30.4}}}, {"quantity": "the polarisation that reverses by the layered hexagonal structure, in μC/cm²", "methods_and_checks": ["DFT, from structures that the learned potential PET-MAD proposed. Each semilocal functional has its own relaxations, and any other method is a single point on those of r²SCAN+rVV10. The nearest checks against measurements follow, for r²SCAN+rVV10. The polarisation, against the remanent one of AlScN, AlBN, AlYN, AlGdN, GaScN and ZnMgO films: 7% off on 15 values (mark 10%); the changes are 37% off; 6 of 6 go the right way. This met our marks."], "members": [{"member": "GaN", "r²SCAN+rVV10": 131.6, "r²SCAN": 131.1, "PBEsol": 131.4, "LDA": 133.9}, {"member": "Al0.75Sc0.25N", "note": "Its own record lists a doubt. In LDA, the reversed state of the route by the layered hexagonal structure had 2 of its 24 columns turn back.", "r²SCAN+rVV10": 92.2, "r²SCAN": 94.5, "PBEsol": 84.3}, {"member": "Al0.67Sc0.33N", "note": "The wurtzite phase isn't kept in PBEsol and LDA.", "r²SCAN+rVV10": 78.8, "r²SCAN": 82.0}], "agreement": {"margin": 0.3, "all methods": {"on_each_member's_sign": {"agree": 3, "disagree": 0}, "on_each_pair's_order": {"agree": 3, "disagree": 0}}, "r²SCAN against r²SCAN+rVV10": {"on_each_member's_sign": {"agree": 3, "disagree": 0}, "on_each_pair's_order": {"agree": 3, "disagree": 0}, "mean_difference": 1.67, "mean_absolute_difference_as_percent_of_the_mean_size": 2.0, "mean_absolute_difference_in_changes_between_members_as_percent_of_their_mean_size": 7.0}, "PBEsol against r²SCAN+rVV10": {"on_each_member's_sign": {"agree": 2, "disagree": 0}, "on_each_pair's_order": {"agree": 1, "disagree": 0}, "mean_difference": -4.05, "mean_absolute_difference_as_percent_of_the_mean_size": 3.6, "mean_absolute_difference_in_changes_between_members_as_percent_of_their_mean_size": 19.5}}}]}